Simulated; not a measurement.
{"property": "XPS core-level shifts at a defect", "host": "zinc-blende CdTe", "formula": "CdTe", "space_group": "F-43m", "defect": "As on a site of Te next to a vacancy of Te", "symbol": "As_Te–v_Te(+1)", "charge": 1, "series": ["Core-level shifts of As in zinc-blende CdTe", "Core-level shifts of the host's atoms around a guest on a site of Te next to a vacancy of Te in zinc-blende CdTe"], "method": "Every value is calculated by DFT, and not measured, in the plane-wave PAW program VASP 6.6.1. The cell has 216 sites, on a lattice from r²SCAN in our DFT code, with one mean-value k-point, a cutoff of 320 eV and the PAW files As_GW, Cd and Te_GW. The start is the lowest state of this charge in an earlier search of many sites, shapes and spins, in r²SCAN and HSE06. Its relaxation is in the meta-GGA r²SCAN, as a closed shell. That state's bonds, charges and core levels are used to choose at most three atoms, within 5.5 Å of the defect. On that structure, r²SCAN, the screened hybrid HSE06 and the GGA PBEsol give each one's binding energy as the difference of two total energies (ΔSCF), without and with a whole core hole. Its electron leaves the cell, the valence electrons relax, and the atoms and the other core electrons are held. The hole has no spin, and there is no spin–orbit coupling. Such an energy holds a constant of the PAW file, so only its shift is given, from a reference in the same supercell. Our own code aligns each cell with the perfect one by its far atoms' core levels, and takes out the potential of a charged defect's images, as Kumagai and Oba's point charges (Phys. Rev. B 89, 195205) in the crystal's calculated static permittivity. Bader charges are from critic2, with the smooth valence density summed in the whole density's basins, so they can differ from all-electron ones. The warm-ups start from neutral atoms' density, which in a charged cell draws a harmless warning from VASP's mixer (BRMIX).", "definitions": "A positive shift is to a higher binding energy. It's that between two peaks of one sample, with one Fermi level, in the limit of few defects. A defect that moves the Fermi level also moves all the peaks together, which isn't counted. A charged defect's own potential is counted, with no screening by free carriers or by a nearby defect of the other sign. The initial-state part is from the Kohn–Sham core level in the ground state, and the screening part is the rest, which is negative where the electrons screen the hole better than at the reference. The final state is the one that an SCF with a closed shell reached, and there are no satellites, widths or intensities. Few atoms lie beside a dilute defect, so a shift doesn't show that its peak could be seen. A small v is a vacancy.", "lab_check": "This method missed its lab check, whose mark was a mean miss of 25%. On 36 shifts of a host's atom with one or two known bonds changed, r²SCAN's mean miss was 0.63 eV, or 56% of the measured shifts' mean size (59% in HSE06 and 52% in PBEsol). Of the 34 that were measured at 0.3 eV or more, it gave 33 the right sign and 1 almost no shift, but it gave the smaller shift of Si–H in silicon the wrong sign. All are lines of O, C, Si, Ge or As, so no metal's line was checked, and none was measured at a lone defect in a bulk crystal. They are of the same bond at a surface, at an interface or in a film, where its strain, screening and charge differ. Our shift was too large in 13 of the 14 where our defect was charged (mostly O–H), and too small in 15 of the 22 where it was neutral. On 6 shifts between two forms of a guest, mostly in heavily doped or implanted samples, r²SCAN's mean miss was 2.55 eV (89%), with every sign right. Most of that miss is from two shifts in SiO₂ between forms of opposite charge, which it made about 2.5 times too large.", "known_error": "In our tests in r²SCAN, a cell about twice as large moved 35 shifts at 16 charged defects by a mean 0.02 eV (1.5% of their mean size) and at most 0.08, and 12 shifts at 6 neutral ones by a mean 0.04 eV (6%) and at most 0.15, at a deep defect in silicon. A cutoff of 600 eV with harder PAW files for the light elements moved 20 shifts by a mean 0.01 eV (0.7%). Like atoms' core levels in the perfect cells differ by up to 0.04 eV, and mostly by under 0.01, so a shift of under 0.1 eV means little. Searching 61 defects again, with three times the random moves, found a lower state at 7 of their 183 stable charges (4%).", "notes": ["This PAW file for As freezes the shallow 3d shell that holds the hole, which can put its shifts off, above all beside O or F. "], "lines": [{"line": "As 3d", "atom": "As1", "which": "the defect's own As", "neighbours_in_r²SCAN": "4 Cd at 2.54 to 2.61 Å", "Bader_charge_in_r²SCAN_e": -0.68, "against": "the line of As_Te(-1) in the same crystal", "shift_eV": {"r²SCAN": 0.6, "HSE06": 0.61, "PBEsol": 0.56}, "agreement_between_methods": "The three methods agree on the sign. They span 0.05 eV, or 8% of their mean size.", "parts_in_r²SCAN_eV": {"initial_state": 0.58, "screening": 0.02}, "alignment_and_images_included_in_r²SCAN_eV": 0.32, "reference_sites_in_r²SCAN": [{"neighbours": "4 Cd at 2.59 Å", "Bader_charge_e": -0.69}]}, {"line": "Cd 3d", "atom": "Cd2", "which": "the Cd whose bonds the defect changes most, or one of several such, which is on or near a site of its own, 2.5 Å from the nearest part of the defect", "neighbours_in_r²SCAN": "1 As at 2.54 Å and 2 Te at 2.81 Å", "Bader_charge_in_r²SCAN_e": 0.53, "against": "the line of Cd in the perfect crystal", "shift_eV": {"r²SCAN": 0.26, "HSE06": 0.28, "PBEsol": 0.27}, "agreement_between_methods": "The three methods agree on the sign. They span 0.02 eV, or 7% of their mean size.", "parts_in_r²SCAN_eV": {"initial_state": 0.22, "screening": 0.04}, "alignment_and_images_included_in_r²SCAN_eV": 0.12, "reference_sites_in_r²SCAN": [{"neighbours": "4 Te at 2.84 Å", "Bader_charge_e": 0.6}]}, {"line": "Te 3d", "atom": "Te19", "which": "of the Te at and around the defect, the one with the largest initial-state shift, which is on or near a site of its own, 4.7 Å from the nearest part of the defect", "neighbours_in_r²SCAN": "4 Cd at 2.76 to 2.88 Å", "Bader_charge_in_r²SCAN_e": -0.59, "against": "the line of Te in the perfect crystal", "shift_eV": {"r²SCAN": 0.42, "HSE06": 0.43, "PBEsol": 0.38}, "agreement_between_methods": "The three methods agree on the sign. They span 0.05 eV, or 12% of their mean size.", "parts_in_r²SCAN_eV": {"initial_state": 0.42, "screening": 0.0}, "alignment_and_images_included_in_r²SCAN_eV": 0.1, "reference_sites_in_r²SCAN": [{"neighbours": "4 Cd at 2.84 Å", "Bader_charge_e": -0.6}]}], "structure_in_r²SCAN": {"shape": "One As lies on a 4-fold site of Te, with 4 Cd at 2.54 to 2.61 Å. A 4-fold site of Te is empty, 4.70 Å from the As.", "largest_force_eV_per_Å": 0.03, "triplet_above_the_closed_shell_at_this_structure_and_k_point_eV": 1.63, "nearest_and_most_shifted_atoms": {"columns": "atom, x, y and z (Å from the defect's middle), Bader charge (e), and initial-state shift (eV; As 3d, Cd 3d and Te 3d) from its own site in the perfect crystal, or for one of the defect's own atoms from its reference", "rows": ["As1 1.660 -0.027 -1.660 -0.68 +0.58", "Cd2 0.475 1.874 -0.474 +0.53 +0.22", "Cd3 0.121 -1.432 -3.197 +0.58 -0.07", "Cd4 3.196 -1.433 -0.120 +0.58 -0.07", "Cd5 3.159 1.497 -3.159 +0.57 -0.15", "Cd6 -3.708 2.085 3.707 +0.57 +0.70", "Cd7 0.408 -2.034 3.686 +0.57 +0.65", "Cd8 -3.686 -2.034 -0.409 +0.56 +0.64", "Te9 4.879 -3.229 -1.601 -0.59 +0.06", "Te10 1.601 -3.229 -4.879 -0.59 +0.06", "Te11 4.897 0.034 -4.896 -0.59 +0.03", "Te12 1.684 -3.262 1.583 -0.58 +0.29", "Te13 -1.584 -3.262 -1.684 -0.58 +0.29", "Te14 1.647 3.277 -4.866 -0.60 +0.05", "Te15 4.867 3.278 -1.647 -0.60 +0.05", "Te16 -1.637 0.011 -4.914 -0.59 +0.12", "Te17 -4.968 -3.283 1.700 -0.59 +0.40", "Te18 -1.699 -3.284 4.970 -0.59 +0.40", "Te19 -4.971 -0.019 4.972 -0.59 +0.42", "Te20 -1.607 3.345 4.973 -0.58 +0.40", "Te21 -4.974 3.347 1.607 -0.58 +0.40"]}, "references": {"As_Te(-1)": "One As lies on a 4-fold site of Te, with 4 Cd at 2.59 Å."}, "primitive_cell_Å": ["3.2787 -3.2787 0.0000", "-3.2787 0.0000 -3.2787", "3.2787 3.2787 0.0000"], "supercell_matrix": [[-3, -6, -3], [-3, 0, 3], [-3, 0, -3]], "nearest_image_Å": 19.7}, "run_times": ["r²SCAN relaxation in VASP, with core levels and a triplet's single point, 2 runs (215 to 216 atoms): 1,800 to 3,562 s each on 16 vCPUs (AMD EPYC).", "r²SCAN relaxation of the perfect cell in VASP, with core levels (216 atoms): 1,719 s on 16 vCPUs (AMD EPYC).", "r²SCAN single point in VASP, and its Bader charges in critic2, 3 runs (215 to 216 atoms): 1,289 to 3,837 s each on 16 vCPUs (AMD EPYC).", "r²SCAN single points without a core hole and with each, in VASP, from a semilocal warm-up, 4 runs (215 to 216 atoms): 1,744 to 4,302 s each on 16 vCPUs (Intel Xeon).", "HSE06 single point without a core hole, in VASP, from a semilocal warm-up, 3 runs (215 to 216 atoms): 5,432 to 8,923 s each on 16 vCPUs (AMD EPYC, Intel Xeon).", "HSE06 single point with a core hole, in VASP, from a semilocal warm-up, 6 runs (215 to 216 atoms): 4,794 to 8,454 s each on 16 vCPUs (AMD EPYC, Intel Xeon).", "PBEsol single points without a core hole and with each, in VASP, from a semilocal warm-up, 4 runs (215 to 216 atoms): 1,203 to 3,065 s each on 16 vCPUs (AMD EPYC, Intel Xeon).", "PBEsol single point without a core hole, in VASP, from a semilocal warm-up (216 atoms): 646 s on 16 vCPUs (Intel Xeon)."]}